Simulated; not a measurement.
{"formula": "YBiSe3", "space_group": "P2_1/m", "property": "relaxed structure and formation energy", "method": {"name": "r²SCAN+rVV10", "program": "dft", "known_error": "On compounds with a large volume per atom in our tests, it missed measured formation enthalpies by 0.06 eV per atom and volumes by 1.7% on average. Its competing phases and elements may have used one too. Put on one zero, their energies agreed within 0.13 meV per atom in nine of ten, but about one magnetic run in fifty ended in another state."}, "notes": ["A learned potential took the relaxation's first steps, and DFT finished it. No distortion of lower symmetry was looked for, except any that an order of spins or orbitals brings, so the crystal may be unstable against one.", "The values with spin–orbit coupling rest on a further run, with no atom moved. All the others leave it out. In our tests on four compounds of Pb, formation energies lay 0.12 eV per atom below measured enthalpies on average without the coupling, and 0.03 below with it.", "The hull is built from a list of measured and predicted phases of these elements, in the same method. Most of those were relaxed by a learned potential and then loosely by DFT, which in a few left the potential's cell as it was.", "In our tests the cohesive energies of 22 transition metals missed by 0.4 eV per atom on average, and a compound carries its elements' errors in proportion.", "Without spin–orbit coupling, which lowers free atoms of Tl, Pb, Bi and Po, the cohesive energy is too high.", "A label such as Se1 counts that element's sites, in the structure's order.", "The formation energy is relative to hcp Y (ferromagnetic in r²SCAN+rVV10, unlike the real metal; the moments lower that metal by about 40 meV per Y atom), rhombohedral Bi and trigonal Se.", "Our list of phases has no other structure of this formula, so none was compared.", "Without spin–orbit coupling, the gap in r²SCAN+rVV10 of a compound of Pb, Bi or Po can be far wider than the real one, as it is in PbTe and Bi₂Te₃.", "With spin–orbit coupling a gap in r²SCAN+rVV10 is usually too narrow, so it needn't be nearer the real one than the gap without."], "structure": {"cell": {"a": 7.117, "b": 4.118, "c": 10.389, "beta": 100.81}, "sites": [["Y", "2e", 0.235, 0.25, 0.4784], ["Bi", "2e", 0.3505, 0.25, 0.8555], ["Se", "2e", 0.5559, 0.25, 0.3531], ["Se", "2e", 0.748, 0.25, -0.0154], ["Se", "2e", 0.9761, 0.25, 0.6638]], "relaxed_in": "r²SCAN+rVV10", "before_relaxation": {"source": "a calculated one from the Alexandria database", "space_group": "P2_1/m", "cell": {"a": 7.215, "b": 4.157, "c": 10.74, "beta": 102.28}, "sites": [["Y", "2e", 0.2341, 0.25, 0.4796], ["Bi", "2e", 0.361, 0.25, 0.8497], ["Se", "2e", 0.5506, 0.25, 0.3562], ["Se", "2e", 0.7482, 0.25, 0.0006], ["Se", "2e", 0.9826, 0.25, 0.6591]]}}, "values": {"formation_energy_eV_per_atom": -1.279, "energy_above_hull_meV_per_atom": 36, "cohesive_energy_eV_per_atom": 4.28, "band_gap_eV": 1.63, "gap_is_direct": false, "least_direct_gap_eV": 1.71, "density_g_per_cm3": 5.94, "volume_Å3_per_atom": 29.9, "magnetic_order": "none", "formation_energy_with_spin_orbit_eV_per_atom": -1.224, "band_gap_with_spin_orbit_eV": 0.85, "least_direct_gap_with_spin_orbit_eV": 1.08, "dimensions_of_bonding": 3, "is_polar": false, "nearest_neighbours_Å": {"Y–Se": 2.8, "Bi–Se": 2.82}, "neighbours": {"Y": "6 Se at 2.80 to 2.92 Å [YSe₆ octahedron, angles 85 to 99°]", "Bi": "6 Se at 2.82 to 3.15 Å [BiSe₆ octahedron, uneven bonds, angles 80 to 96°]", "Se1": "3 Y (1 at 2.83 and 2 at 2.92 Å) and 2 Bi at 3.15 Å", "Se2": "3 Bi (2 at 2.82 and 1 at 2.89 Å)", "Se3": "3 Y (2 at 2.80 and 1 at 2.90 Å) and 1 Bi at 3.01 Å"}, "shortest_distances_of_other_pairs_Å": {"Y–Bi": 3.85, "Bi–Bi": 3.92}, "lowest_mixture_of_other_formulas": [{"formula": "Bi2Se3", "space_group": "R-3m", "share_of_atoms": 0.5, "formation_energy_eV_per_atom": -0.439, "structure_is_from": "the Materials Project"}, {"formula": "Y2Se3", "space_group": "Fddd", "share_of_atoms": 0.5, "formation_energy_eV_per_atom": -2.192, "structure_is_from": "the Materials Project"}], "energy_above_that_mixture_meV_per_atom": 36}, "notes_on_the_results": {"notes": ["Through its 6 Se, Y shares a face with 1 Bi, edges with 6 Y, and corners with 6 Bi. Through its 6 Se, Bi shares a face with 1 Y, edges with 4 Bi, and corners with 6 Y.", "No moments survive from a start with parallel spins.", "The band gap is indirect, from a point near k = (0, 0.05, 0.5) to a point near k = (0.08, 0, −0.03). The least direct gap lies at the zone-boundary point k = (0, 0, 0.5). Here k is in the reciprocal axes of the conventional cell."]}, "run_times": {"relaxation_and_ground_state": ["The learned potential PET-MAD, first guess at the structure, which DFT may not use (10 atoms): 16 s on 4 vCPUs (AMD EPYC).", "r²SCAN+rVV10 single point, 2 runs (10 atoms): 9 s (24 k-points) and 23 s (36 k-points, spin-polarised) on 4 vCPUs (AMD EPYC).", "r²SCAN+rVV10 single point (10 atoms, 144 k-points): 9 s on 16 vCPUs (AMD EPYC).", "r²SCAN+rVV10 relaxation (10 atoms, 36 k-points, 7 steps): 11 s on 16 vCPUs (AMD EPYC).", "r²SCAN+rVV10 single point with band energies, 2 runs (10 atoms, 36 k-points): 10 s (bands at 41 k-points) and 12 s (bands at 89 k-points) on 16 vCPUs (AMD EPYC).", "r²SCAN+rVV10 single point with band energies (10 atoms, 36 k-points, bands at 19 k-points): 16 s on 4 vCPUs (AMD EPYC).", "r²SCAN+rVV10+SOC single point with band energies, 2 runs (10 atoms, 24 k-points): 16 s (bands at 14 k-points) and 19 s (with a search for the band edges over many further k-points) on 16 vCPUs (AMD EPYC).", "Together these used 25 vCPU-minutes."]}}